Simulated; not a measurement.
{"formula": "Ca3Pb5Br16", "space_group": "Cm", "property": "orbital make-up of the electronic states", "method": {"name": "r²SCAN+rVV10, with Löwdin's projections of the states", "program": "our DFT code", "known_error": "In our tests on 61 crystals, our DFT code and VASP agreed within 0.05 eV on a centre and 1 point on a share nine times in ten, but another choice of orbitals often changes a share by 10 to 60% of itself, and typically moves a centre by 0.1 eV, or by 0.3 for an early metal's d and 0.7 for a metal's p."}, "notes": ["Our DFT code projects the states on free atoms' orbitals, made orthogonal by Löwdin's method, and our own script averages over energy, so counts and shares are approximate.", "A shell's centre is the mean energy of the middle 80% of its filled states, over all its element's atoms, and its marks are the means around their 10% and 90% points. Its count includes its share of the bonds, so a formally empty shell has one too.", "Energies are from the valence-band top, and states are counted down to −17 eV. A shell may have gaps between its marks, so its centre is a mean and needn't be a level. Weight in a distant band can pull a mark far out, and the centre too.", "The shares of the highest filled and the lowest empty state are means over any states that are degenerate with them. Those within 0.3 eV can differ, since a flatter band nearby can outweigh that state.", "The rest of the states lies in shells that aren't named, such as most elements' outer s, or in no orbital, as between the atoms. Most metals' empty p shells aren't projected on, so their neighbours' counts and shares take in part of that weight.", "The empty d shell of Ca is projected on for the shares, and not for the counts.", "The d shell of Ca is wide enough to take in part of the neighbours' states, so its weight in the filled states can be too high.", "These states are calculated without spin–orbit coupling, which would split Br 4p and Pb 6p.", "The remaining notes are on the crystal's structure and ground state.", "Without spin–orbit coupling, the gap in r²SCAN+rVV10 of a halide of Tl or Pb is typically about 10% too narrow.", "With spin–orbit coupling a gap in r²SCAN+rVV10 is usually too narrow, so it needn't be nearer the real one than the gap without."], "values": {"filled_shells": {"Pb 6s": {"electrons_per_atom": 2.0, "centre_eV": -6.31, "lower_mark_eV": -7.7, "upper_mark_eV": -0.4}, "Pb 6p": {"electrons_per_atom": 1.4, "centre_eV": null, "lower_mark_eV": null, "upper_mark_eV": -1.7}, "Br 4p": {"electrons_per_atom": 5.5, "centre_eV": -1.62, "lower_mark_eV": -2.8, "upper_mark_eV": -0.6}}, "shares_within_0.3_eV_of_the_valence_band_top_percent": {"Br 4p": 80, "Pb 6s": 17, "Ca 3d": 1, "Pb 6p": 1, "the rest": 1}, "shares_within_0.3_eV_of_the_conduction_band_bottom_percent": {"Pb 6p": 75, "Br 4p": 12, "Ca 3d": 1, "the rest": 12}, "shares_of_the_highest_filled_state_percent": {"Br 4p": 79, "Pb 6s": 19, "Pb 6p": 1, "the rest": 1}, "shares_of_the_lowest_empty_state_percent": {"Pb 6p": 79, "Br 4p": 9, "the rest": 12}}, "structure": {"cell": {"a": 15.043, "b": 8.574, "c": 13.251, "beta": 90.47}, "sites": [["Ca", "2a", 0, 0, 0], ["Ca", "4b", 0.0832, 0.2508, 0.5029], ["Pb", "2a", 0.3337, 0, 0.4987], ["Pb", "2a", 0.5017, 0, 0.2368], ["Pb", "2a", 0.8361, 0, 0.7327], ["Pb", "4b", 0.2511, 0.2501, 0.0002], ["Br", "2a", 0.0109, 0, 0.6221], ["Br", "2a", 0.1588, 0, 0.8768], ["Br", "2a", 0.1592, 0, 0.3833], ["Br", "2a", 0.3215, 0, 0.1391], ["Br", "2a", 0.5053, 0, 0.6225], ["Br", "2a", 0.6586, 0, 0.3812], ["Br", "2a", 0.6721, 0, 0.8657], ["Br", "2a", 0.8429, 0, 0.1261], ["Br", "4b", 0.0854, 0.2333, 0.1239], ["Br", "4b", 0.241, 0.2369, 0.6274], ["Br", "4b", 0.419, 0.2621, 0.8735], ["Br", "4b", 0.4267, 0.2481, 0.3745]], "relaxed_in": "r²SCAN+rVV10", "starting_structure": "a calculated one from the Alexandria database"}, "ground_state": {"method": "r²SCAN+rVV10", "program": "our DFT code", "energy_above_hull_meV_per_atom": 34, "magnetic_order": "none"}, "notes_on_the_results": {"notes": ["Part of Pb 6p lies far down, among the s bands, which pull its lower mark down to −13.9 eV, and can pull its centre too, which comes out at −3.70 eV, so neither is given as a value."]}, "run_times": {"this_property": ["Our DFT code, r²SCAN+rVV10 single point with density of states, 2 runs (24 atoms, 48 k-points, 320-point k-mesh for the density of states): 2.2 to 2.7 min each on 16 vCPUs (AMD EPYC).", "Of these, the runs added for the analysis of the shells (methods run: r²SCAN+rVV10) used 36 vCPU-minutes.", "Of these, the runs added for the analysis of the band edges (methods run: r²SCAN+rVV10) used 43 vCPU-minutes.", "A calculation may also rest on runs that weren't added for it."]}}